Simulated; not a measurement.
{"formula": "GeSi7", "space_group": "P-43m", "property": "Seebeck coefficient against doping and temperature", "of": {"carriers": "holes"}, "method": {"name": "Boltzmann equation at a constant relaxation time, on HSE06's bands with spin–orbit coupling, as our own script fitted them to its levels and r²SCAN's", "program": "The DFT code and BoltzTraP2 26.3.1", "known_error": "In our tests on 16 doped crystals with gaps under 1 eV in r²SCAN, it missed 66 measured coefficients by 20 μV/K in the median, and nine in ten by under 70."}, "notes": ["BoltzTraP2 interpolated the bands from 174 k-points that symmetry leaves distinct, and misses further points near the edges by about 1 meV.", "Each mass is that of one parabolic band with as many holes and the same conductivity or Seebeck coefficient. Those are of the holes alone, and count the undoped crystal's own among them.", "While one sign of carrier conducts, the coefficient depends on how the relaxation time changes with energy, and not on its length. The second set of values has scattering in proportion to the density of states, which in doped crystals missed measurements by more, nearly always falling short, and sometimes had the wrong sign.", "The highest power factor is sought among the dopings of 10¹⁷ to 10²¹ per cm³ that give the coefficient the carriers' own sign, and leave the Fermi level within 0.5 eV of the gap.", "Doping only moves the Fermi level in the static crystal's bands, which is crude at 10²¹ per cm³. Phonon drag and polarons are left out, and whether the crystal can be so doped or so heated isn't calculated."], "caution": "Some of these results are doubtful; see the notes after them.", "structure": {"cell": {"a": 5.469}, "sites": [["Ge", "1a", 0, 0, 0], ["Si", "3c", 0, 0.5, 0.5], ["Si", "4e", 0.2525, 0.2525, 0.2525]], "relaxed_in": "r²SCAN", "starting_structure": "a calculated one from the Materials Project"}, "values": {"net_doping_per_cm3": [1e+18, 1e+19, 1e+20, 1e+21], "seebeck_coefficient_microvolt_per_K": {"300 K": [482, 291, 132, 34], "600 K": [593, 396, 210, 67], "900 K": [610, 452, 259, 97]}, "seebeck_coefficient_with_scattering_by_density_of_states_microvolt_per_K": {"300 K": [394, 209, 84, 19], "600 K": [518, 324, 154, 39], "900 K": [515, 387, 203, 61]}, "conductivity_over_relaxation_time_1e18_per_ohm_m_s": {"300 K": [0.079, 0.79, 7.8, 76], "600 K": [0.078, 0.78, 7.8, 75], "900 K": [0.082, 0.78, 7.7, 74]}, "undoped_seebeck_coefficient_microvolt_per_K": {"600 K": 182, "900 K": 141}, "undoped_seebeck_coefficient_with_scattering_by_density_of_states_microvolt_per_K": {"600 K": -267, "900 K": -99}, "undoped_conductivity_over_relaxation_time_1e18_per_ohm_m_s": {"600 K": 0.00055, "900 K": 0.025}, "undoped_carriers_of_each_sign_per_cm3": {"600 K": 4000000000000000.0, "900 K": 1.9e+17}, "fermi_level_below_the_valence_band_top_eV": {"300 K": [-0.07, -0.01, 0.08, 0.34], "600 K": [-0.21, -0.09, 0.05, 0.33], "900 K": [-0.37, -0.19, 0.0, 0.32]}, "conductivity_mass_in_electron_masses": {"300 K": [0.36, 0.36, 0.36, 0.37], "600 K": [0.36, 0.36, 0.36, 0.38], "900 K": [0.36, 0.36, 0.36, 0.38]}, "seebeck_mass_in_electron_masses": {"300 K": [0.92, 0.95, 1.1, 1.1], "600 K": [1.1, 1.1, 1.1, 1.1], "900 K": [1.1, 1.1, 1.1, 1.2]}, "highest_power_factor_over_relaxation_time_1e10_W_per_m_K2_s": {"300 K": 14, "600 K": 41, "900 K": 73}, "doping_at_that_power_factor_per_cm3": {"300 K": 2e+20, "600 K": 3e+20, "900 K": 5e+20}, "seebeck_coefficient_at_that_power_factor_microvolt_per_K": {"300 K": 105, "600 K": 128, "900 K": 136}, "gap_of_these_bands_eV": 0.94}, "ground_state": {"method": "r²SCAN", "program": "dft", "energy_above_hull_meV_per_atom": 4, "magnetic_order": "none"}, "notes_on_the_results": {"notes": ["The bands are r²SCAN's, corrected by a fit to HSE06's own levels at 56 k-points. Near the edges the fit misses a point that is left out of it by about 2 meV, on average.", "The bands have a gap of 0.94 eV, against a gap of 0.56 eV in r²SCAN with spin–orbit coupling.", "Within 0.3 eV of their top, the valence bands have maxima at Γ (one valley, shared by 2 bands) and at Γ (one valley, 0.09 eV lower).", "The undoped crystal's own electrons and holes change the coefficient by 10 μV/K or more up to 10¹⁸ per cm³ at 900 K, and the second set's often at heavier doping and lower temperature too. Those values hang on the gap, and on giving electrons and holes the same relaxation time.", "The undoped values hang on the gap, and the coefficient above all on the assumption that electrons and holes have the same relaxation time. At 600 and 900 K the two sets disagree even in its sign, so the bands alone don't settle it. At 600 K they hold only for a perfect crystal, since a real one's defects can outnumber so few carriers. At 300 K the gap is too wide for the sums to give them.", "The remaining notes are on the crystal's structure and ground state.", "At its size, the gap in r²SCAN is typically 20 to 40% too narrow, by our tests, and can be under half the real one."]}, "run_times": {"this_property": ["r²SCAN+SOC single point with band energies, 2 runs (8 atoms, 108 k-points): 12 s (bands at 8 k-points) and 18 s (bands at 19 k-points) on 4 vCPUs (AMD EPYC).", "r²SCAN+SOC single point with band energies, 3 runs (8 atoms, 108 k-points): from 10 s (bands at 52 k-points) to 15 s (bands at 80 k-points) on 16 vCPUs (AMD EPYC), summing to 38 s.", "Gaussian-process model of a hybrid's correction to the bands, 3 runs: 1 to 2 s each on 4 vCPUs, summing to 5 s.", "HSE06+SOC single point with band energies, 2 runs (8 atoms, 54 k-points, light settings): 93 s (bands at 20 k-points) and 2.1 min (bands at 28 k-points) on 16 vCPUs (AMD EPYC).", "BoltzTraP2, band interpolation and Boltzmann transport (8 atoms, 18 bands, 174 irreducible k-points): 7 s on 4 vCPUs (AMD EPYC).", "BoltzTraP2, band interpolation and search for valleys (8 atoms, 18 bands, 174 irreducible k-points): 11 s on 4 vCPUs (AMD EPYC).", "Together these used 72 vCPU-minutes."]}}